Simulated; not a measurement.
{"formula": "Li2Sr2Al(PO4)3", "space_group": "P2_1/c", "property": "electric field gradients and quadrupole couplings", "method": {"name": "r²SCAN", "program": "dft", "known_error": "In our tests on 74 crystals, 83 quadrupole couplings of various elements lay typically 10% from the measured ones, and within 25% four times in five, though small ones can be far off."}, "notes": ["The gradients are for atoms at rest. Vzz is the tensor's principal value of largest size. A coupling is the size of eQVzz/h, for the isotope's tabulated quadrupole moment Q (Stone, IAEA, INDC(NDS)-0833, 2021). A site's number counts its element's sites in the structure's order.", "The remaining notes are on the crystal's structure and ground state.", "The gap in r²SCAN is typically 20 to 30% too narrow, by our tests."], "values": {"sites": {"Li1": {"Vzz_1e21_V_per_m2": 0.101, "asymmetry": 0.35, "isotope": "7Li", "quadrupole_coupling_size_MHz": 0.098, "highest_NQR_line_MHz": 0.05}, "Li2": {"Vzz_1e21_V_per_m2": -0.156, "asymmetry": 0.17, "isotope": "7Li", "quadrupole_coupling_size_MHz": 0.151, "highest_NQR_line_MHz": 0.076}, "Sr1": {"Vzz_1e21_V_per_m2": -0.8, "asymmetry": 0.33, "isotope": "87Sr", "quadrupole_coupling_size_MHz": 5.88, "highest_NQR_line_MHz": 0.972}, "Sr2": {"Vzz_1e21_V_per_m2": -8.76, "asymmetry": 0.11, "isotope": "87Sr", "quadrupole_coupling_size_MHz": 64.6, "highest_NQR_line_MHz": 10.8}, "Al": {"Vzz_1e21_V_per_m2": -0.48, "asymmetry": 0.21, "Vzz_axis": "at 75° to its shortest bond (to O)", "isotope": "27Al", "quadrupole_coupling_size_MHz": 1.69, "highest_NQR_line_MHz": 0.503}, "P1": {"Vzz_1e21_V_per_m2": -2.53, "asymmetry": 0.23}, "P2": {"Vzz_1e21_V_per_m2": 0.67, "asymmetry": 0.78}, "P3": {"Vzz_1e21_V_per_m2": 0.93, "asymmetry": 0.77}, "O1": {"Vzz_1e21_V_per_m2": 7.45, "asymmetry": 0.22, "isotope": "17O", "quadrupole_coupling_size_MHz": 4.61, "highest_NQR_line_MHz": 1.37}, "O2": {"Vzz_1e21_V_per_m2": 8.08, "asymmetry": 0.12, "isotope": "17O", "quadrupole_coupling_size_MHz": 5.0, "highest_NQR_line_MHz": 1.5}, "O3": {"Vzz_1e21_V_per_m2": 7.8, "asymmetry": 0.06, "isotope": "17O", "quadrupole_coupling_size_MHz": 4.83, "highest_NQR_line_MHz": 1.45}, "O4": {"Vzz_1e21_V_per_m2": 9.69, "asymmetry": 0.18, "isotope": "17O", "quadrupole_coupling_size_MHz": 6.0, "highest_NQR_line_MHz": 1.79}, "O5": {"Vzz_1e21_V_per_m2": 9.36, "asymmetry": 0.41, "isotope": "17O", "quadrupole_coupling_size_MHz": 5.8, "highest_NQR_line_MHz": 1.69}, "O6": {"Vzz_1e21_V_per_m2": 7.79, "asymmetry": 0.08, "isotope": "17O", "quadrupole_coupling_size_MHz": 4.82, "highest_NQR_line_MHz": 1.44}, "O7": {"Vzz_1e21_V_per_m2": 8.04, "asymmetry": 0.12, "isotope": "17O", "quadrupole_coupling_size_MHz": 4.97, "highest_NQR_line_MHz": 1.49}, "O8": {"Vzz_1e21_V_per_m2": 10.2, "asymmetry": 0.31, "isotope": "17O", "quadrupole_coupling_size_MHz": 6.34, "highest_NQR_line_MHz": 1.87}, "O9": {"Vzz_1e21_V_per_m2": 10.4, "asymmetry": 0.25, "isotope": "17O", "quadrupole_coupling_size_MHz": 6.45, "highest_NQR_line_MHz": 1.91}, "O10": {"Vzz_1e21_V_per_m2": 9.47, "asymmetry": 0.21, "isotope": "17O", "quadrupole_coupling_size_MHz": 5.86, "highest_NQR_line_MHz": 1.74}, "O11": {"Vzz_1e21_V_per_m2": 10.4, "asymmetry": 0.13, "isotope": "17O", "quadrupole_coupling_size_MHz": 6.42, "highest_NQR_line_MHz": 1.92}, "O12": {"Vzz_1e21_V_per_m2": 7.89, "asymmetry": 0.08, "isotope": "17O", "quadrupole_coupling_size_MHz": 4.89, "highest_NQR_line_MHz": 1.46}}}, "structure": {"cell": {"a": 4.936, "b": 22.103, "c": 9.812, "beta": 118.75}, "sites": [["Li", "4e", 0.1717, 0.2329, 0.4305], ["Li", "4e", 0.1802, 0.5685, 0.4029], ["Sr", "4e", 0.478, 0.6612, 0.7418], ["Sr", "4e", 0.4777, 0.1602, 0.2633], ["Al", "4e", 0.4897, 0.5093, 0.2507], ["P", "4e", 0.1262, 0.0658, 0.9028], ["P", "4e", 0.1677, 0.7272, 0.4092], ["P", "4e", 0.1764, 0.0765, 0.4349], ["O", "4e", 0.0935, 0.1266, 0.8251], ["O", "4e", 0.1283, 0.2497, 0.731], ["O", "4e", 0.1491, 0.6574, 0.416], ["O", "4e", 0.1741, 0.567, 0.1328], ["O", "4e", 0.1929, 0.5462, 0.6143], ["O", "4e", 0.1978, 0.7465, 0.0611], ["O", "4e", 0.2434, 0.1448, 0.4554], ["O", "4e", 0.2444, 0.0166, 0.8355], ["O", "4e", 0.2649, 0.0535, 0.3132], ["O", "4e", 0.3575, 0.0702, 0.0799], ["O", "4e", 0.3601, 0.0478, 0.5951], ["O", "4e", 0.454, 0.7443, 0.3941]], "relaxed_in": "r²SCAN", "starting_structure": "a measured one from the Crystallography Open Database"}, "ground_state": {"method": "r²SCAN", "program": "dft", "energy_above_hull_meV_per_atom": 0, "magnetic_order": "none"}, "notes_on_the_results": {"notes": ["By Löwdin's projections, Al's p orbital along the axis of Vzz holds 0.42 electrons, and the two across it 0.42 each on average. These counts move charge from anions to cations, so they compare only between sites with like neighbours, and to about 0.03 electron. In our tests an imbalance of under 0.2 electron followed the gradient poorly."]}, "run_times": {"this_property": ["r²SCAN single point with electric field gradients (80 atoms, 48 k-points): 51 s on 16 vCPUs (AMD EPYC).", "r²SCAN single point (80 atoms, 48 k-points): 98 s on 16 vCPUs (AMD EPYC).", "Together these used 40 vCPU-minutes."]}}